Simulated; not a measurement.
{"material": "amorphous SiO₂/largely crystalline HfO₂ with an oxide layer of La, at 3.6×10¹⁴ cations/cm²", "family": "thinner and thicker dipole layers between amorphous silica and largely crystalline hafnia", "design": {"dopant": "La", "codopant": null, "share": 50, "cations": 4}, "added_cations_1e14_per_cm2": {"La": 3.63}, "method": "Learned potentials made this structure. NEP89 quenched the two films, and PET-MAD relaxed them, and then, with every mass set to 25 u, melted the middle of the stack at 5000 K, held it at 3200 K for 4.5 ps, cooled it to 1400 K in 9 ps and then to 100 K, and relaxed it. r²SCAN at 500 eV (PAW, Γ point, dipole correction) then relaxed it for up to 12 steps, towards 0.12 eV/Å. Atoms tagged 0 stayed where the potentials put them, and those tagged 2 moved as one body. The undoped stacks' and crystalline oxides' values were calculated beforehand in the DFT code, with the same PAW files. A threshold shift is the vacuum step of a blank, which is the same stack with a layer of HfO₂, less this stack's. The blank's layer has as many cations as this one. What HSE06 adds to the blank is taken from a blank with eight. No cell was tested for whether bonds still join the silica to the hafnia.", "check_against_measurements": "At this dose the method failed its check. With La, Al and Y, mean shifts from the blank were 0.165 V off, where predicting no shift gives 0.166, though the three came out in the measured order. From the stack with no layer, which wasn't the check's zero, they were 0.05 V off. The measured values were interpolated or scaled from other doses, and the other elements and quantities are unchecked at this one. Measured with La alone, in other stacks: −55 mV for each 10¹⁴/cm² (Suarez-Segovia et al., IEEE Electron Device Letters), and −0.35 V from a cap of unknown dose (Sato et al., VLSI Symposium 2008).", "limits": "There is no silicon channel, gate metal or fixed charge, and the layer was put at the interface by hand. The potentials have no explicit long-range electrostatics. PET-MAD's energies favour large dipoles more than r²SCAN's do, so it probably exaggerates differences between layers. The slab's free faces can set its gap. The melt's height is fixed by an assumed volume for each oxide, which the added thickness mostly repeats.", "note": "This is one small glass. Its step scatters from glass to glass by 0.6 to 1.2 V, depending on the layer, so only the mean of many is a prediction. A state's shares are as the DFT code divides it among the atoms, and another division would give other shares.", "zero_of_the_shifts": "The blank only adds HfO₂ to HfO₂, which should shift nothing, yet its vacuum step lies 0.21 ± 0.05 V from that of the stack with no layer, for an unknown cause. So the zero of these shifts is unsure by about that much, and those from the blank were mostly more negative than the measured ones.", "threshold_shift_of_all_cells_V": {"mean": -0.358, "standard_error": 0.069, "cells": 128, "mean_from_the_stack_with_no_layer": -0.145}, "r2SCAN": {"vacuum_step_hafnia_less_silica_eV": -1.857, "slab_gap_eV": 4.447, "highest_filled_state_shares": {"O": 0.95, "Si": 0.02, "Hf": 0.01, "La": 0.02}, "lowest_empty_state_shares": {"O": 0.4, "Si": 0.0, "Hf": 0.59, "La": 0.01}, "threshold_shift_V": 0.014, "largest_force_left_eV_per_angstrom": 1.176, "dopants": {"La": {"effective_coordination_number": 4.27, "oxygen_bond_angstrom": 2.375, "share_of_its_oxygens_on_Si": 0.71, "share_of_its_oxygens_on_Hf": 0.47}}, "Si_O_Si_bridges": 41, "oxygens_on_one_Si": 14, "O_O_bonds": 0}, "structure_from_the_learned_potentials": {"cell_angstrom": [10.5, 10.5, 28.0], "elements": "O Si O Si O O O Si Si Si Si O O O O O O O Si O O O O O O O O Si Si O O O Si Si Si Si O O O O O Si O Si Si O O Si O O O Si Si Si O O Si O O O O O O O O O O Si Si O O Si O O O Hf Hf O O O O Hf Hf O O Hf O O O Hf Hf O Hf O O O O O O Hf Hf Hf O Hf Hf O O O O O O O O O Hf Hf Hf O O O O Hf Hf O O O Hf O O Hf O Hf Hf O Hf O O O O Hf O O O O La O O La La O La O O O", "tags": "0001110010001000011100110010001011000011000011100001111111001111101111101221112211222212211111211122221112111111111222212222221111212121221222221111111111", "positions_angstrom": [[5.39, 8.342, 5.838], [2.246, 3.444, 5.922], [2.34, 6.485, 7.906], [3.328, 8.287, 15.259], [10.361, 4.986, 11.559], [5.779, 0.939, 12.695], [1.194, 2.421, 5.204], [0.856, 8.887, 6.42], [7.724, 3.348, 9.595], [4.861, 2.137, 6.536], [2.404, 6.354, 6.277], [0.125, 1.775, 7.529], [9.835, 0.35, 10.578], [1.341, 10.381, 5.983], [5.27, 7.155, 8.153], [6.27, 3.005, 6.548], [5.158, 4.375, 8.397], [4.194, 4.523, 12.8], [2.594, 2.128, 10.994], [6.934, 9.002, 12.354], [3.773, 2.955, 5.629], [7.704, 4.504, 8.432], [9.842, 2.505, 12.325], [2.05, 5.89, 13.067], [3.962, 6.274, 5.908], [1.108, 8.76, 8.018], [2.251, 8.093, 10.232], [6.443, 4.4, 7.401], [5.823, 9.786, 6.452], [7.312, 9.922, 5.863], [8.652, 2.122, 9.164], [1.628, 7.661, 5.682], [6.437, 7.913, 11.27], [8.697, 5.607, 14.776], [0.986, 2.712, 8.509], [5.941, 8.342, 9.009], [6.418, 5.698, 6.409], [5.719, 9.681, 8.08], [3.05, 0.805, 11.757], [8.399, 0.477, 12.845], [4.353, 1.982, 8.087], [0.433, 1.247, 6.026], [5.031, 0.62, 5.978], [8.786, 10.09, 6.415], [9.828, 0.852, 12.155], [5.11, 8.524, 10.455], [4.249, 8.407, 13.918], [1.553, 7.498, 8.919], [9.752, 8.802, 6.152], [9.444, 0.815, 5.564], [1.853, 4.984, 5.587], [2.702, 4.706, 12.17], [0.637, 5.13, 10.15], [6.996, 0.123, 12.076], [0.417, 10.447, 12.935], [3.857, 2.971, 10.436], [9.216, 4.009, 12.122], [6.292, 2.641, 9.817], [0.121, 3.906, 9.156], [8.699, 10.322, 8.031], [7.294, 0.214, 10.434], [6.206, 6.552, 12.029], [7.584, 6.783, 15.184], [0.322, 6.538, 9.439], [1.592, 1.881, 9.763], [2.088, 3.343, 7.521], [2.218, 5.053, 10.614], [8.605, 0.545, 9.503], [4.865, 3.009, 9.213], [8.532, 4.81, 13.358], [10.092, 6.433, 14.781], [5.295, 6.881, 6.552], [6.174, 2.178, 17.024], [7.868, 0.428, 22.792], [7.54, 9.178, 20.978], [4.758, 5.762, 18.728], [7.507, 0.554, 17.427], [3.481, 6.69, 15.663], [10.308, 0.433, 22.741], [5.011, 9.184, 20.782], [2.148, 3.114, 12.26], [2.086, 3.725, 17.178], [1.177, 3.928, 21.267], [2.617, 3.926, 22.794], [5.058, 7.432, 22.74], [9.013, 5.678, 22.367], [6.117, 3.886, 19.123], [7.868, 3.928, 22.796], [2.29, 2.178, 20.979], [10.27, 1.943, 18.711], [7.368, 7.247, 17.333], [0.646, 3.904, 19.014], [7.312, 3.948, 17.39], [3.704, 0.338, 18.518], [2.618, 0.427, 22.793], [8.394, 5.502, 18.237], [8.46, 10.489, 15.85], [1.052, 0.41, 19.185], [7.54, 2.179, 20.98], [3.762, 5.677, 22.368], [3.763, 9.176, 22.367], [6.427, 3.929, 21.268], [3.534, 2.25, 16.914], [10.325, 5.843, 18.6], [10.474, 9.208, 18.586], [2.29, 9.178, 20.979], [3.554, 4.144, 18.55], [6.322, 7.341, 19.115], [5.967, 5.637, 17.052], [8.555, 2.461, 17.883], [2.331, 4.164, 15.268], [1.764, 8.228, 14.701], [6.462, 9.112, 17.252], [9.263, 7.82, 17.644], [4.794, 2.148, 18.567], [1.176, 0.428, 21.268], [9.014, 2.178, 22.369], [10.308, 3.933, 22.738], [10.262, 2.185, 20.783], [0.871, 7.456, 19.183], [7.868, 7.428, 22.793], [1.177, 7.428, 21.265], [9.013, 9.178, 22.368], [2.617, 7.426, 22.791], [10.261, 9.187, 20.782], [10.261, 5.687, 20.782], [4.82, 9.134, 18.554], [1.008, 5.55, 17.02], [6.152, 0.505, 19.103], [1.602, 6.024, 15.013], [2.29, 5.676, 20.979], [2.439, 0.459, 16.783], [6.427, 7.428, 21.267], [2.756, 0.58, 14.859], [6.426, 0.427, 21.267], [9.031, 0.148, 18.687], [7.54, 5.677, 20.981], [10.308, 7.433, 22.738], [3.78, 7.441, 18.666], [3.762, 2.177, 22.369], [5.012, 2.184, 20.785], [5.058, 3.932, 22.74], [5.058, 0.429, 22.739], [5.011, 5.686, 20.784], [9.946, 9.251, 14.845], [7.296, 7.884, 9.814], [0.764, 9.728, 16.82], [4.035, 1.999, 13.759], [5.338, 6.219, 14.01], [0.954, 2.053, 17.082], [2.564, 9.102, 12.156], [3.669, 9.205, 16.564], [8.062, 3.975, 11.017], [8.401, 4.396, 15.793]]}, "structure_after_r2SCAN": {"cell_angstrom": [10.5, 10.5, 28.0], "elements": "O Si O Si O O O Si Si Si Si O O O O O O O Si O O O O O O O O Si Si O O O Si Si Si Si O O O O O Si O Si Si O O Si O O O Si Si Si O O Si O O O O O O O O O O Si Si O O Si O O O Hf Hf O O O O Hf Hf O O Hf O O O Hf Hf O Hf O O O O O O Hf Hf Hf O Hf Hf O O O O O O O O O Hf Hf Hf O O O O Hf Hf O O O Hf O O Hf O Hf Hf O Hf O O O O Hf O O O O La O O La La O La O O O", "tags": "0001110010001000011100110010001011000011000011100001111111001111101111101221112211222212211111211122221112111111111222212222221111212121221222221111111111", "positions_angstrom": [[5.39, 8.342, 5.838], [2.246, 3.444, 5.922], [2.34, 6.485, 7.906], [3.844, 7.695, 15.125], [10.428, 4.999, 11.556], [5.422, 0.338, 12.558], [1.194, 2.421, 5.204], [0.856, 8.887, 6.42], [7.732, 3.346, 9.582], [4.861, 2.137, 6.536], [2.404, 6.354, 6.277], [0.125, 1.775, 7.529], [9.667, 0.311, 10.63], [1.341, 10.381, 5.983], [5.27, 7.155, 8.153], [6.27, 3.005, 6.548], [5.158, 4.375, 8.397], [4.426, 4.436, 12.469], [2.552, 1.974, 10.955], [7.388, 8.953, 12.186], [3.773, 2.955, 5.629], [7.704, 4.504, 8.432], [10.006, 2.49, 12.271], [2.201, 5.571, 12.992], [3.962, 6.274, 5.908], [1.108, 8.76, 8.018], [2.383, 8.04, 10.184], [6.443, 4.4, 7.401], [5.823, 9.786, 6.452], [7.312, 9.922, 5.863], [8.601, 2.098, 9.11], [1.628, 7.661, 5.682], [6.848, 7.836, 11.162], [9.086, 5.214, 14.778], [0.986, 2.712, 8.509], [5.941, 8.342, 9.009], [6.418, 5.698, 6.409], [5.719, 9.681, 8.08], [2.857, 0.623, 11.727], [8.054, 0.958, 12.674], [4.353, 1.982, 8.087], [0.433, 1.247, 6.026], [5.031, 0.62, 5.978], [8.786, 10.09, 6.415], [9.633, 0.874, 12.19], [5.318, 8.394, 10.562], [4.771, 7.867, 13.797], [1.553, 7.498, 8.919], [9.752, 8.802, 6.152], [9.444, 0.815, 5.564], [1.853, 4.984, 5.587], [2.88, 4.53, 11.988], [0.686, 5.112, 10.135], [6.9, 0.049, 11.945], [0.051, 10.407, 13.058], [3.837, 2.79, 10.404], [9.327, 3.946, 12.058], [6.282, 2.704, 9.878], [0.121, 3.906, 9.156], [8.699, 10.322, 8.031], [7.131, 0.198, 10.3], [6.76, 6.436, 11.85], [8.01, 6.382, 15.213], [0.348, 6.547, 9.483], [1.535, 1.822, 9.738], [2.088, 3.343, 7.521], [2.284, 4.934, 10.491], [8.522, 0.53, 9.486], [4.864, 2.999, 9.215], [8.581, 4.64, 13.331], [10.515, 5.946, 14.733], [5.295, 6.881, 6.552], [6.593, 1.598, 16.887], [8.262, -0.198, 22.655], [7.934, 8.552, 20.842], [5.173, 5.155, 18.581], [7.919, -0.033, 17.284], [4.008, 6.096, 15.489], [10.703, -0.193, 22.604], [5.405, 8.558, 20.645], [2.244, 2.996, 12.227], [2.492, 3.116, 17.03], [1.571, 3.302, 21.13], [3.011, 3.3, 22.657], [5.452, 6.806, 22.604], [9.408, 5.052, 22.23], [6.535, 3.262, 18.992], [8.262, 3.302, 22.659], [2.684, 1.552, 20.842], [10.682, 1.325, 18.572], [7.793, 6.661, 17.28], [1.084, 3.28, 18.88], [7.75, 3.358, 17.269], [4.11, -0.245, 18.384], [3.012, -0.199, 22.656], [8.81, 4.856, 18.194], [8.832, 9.83, 15.734], [1.467, -0.207, 19.051], [7.934, 1.553, 20.843], [4.156, 5.051, 22.231], [4.157, 8.55, 22.23], [6.821, 3.303, 21.132], [3.942, 1.623, 16.66], [10.742, 5.241, 18.475], [10.877, 8.582, 18.474], [2.684, 8.552, 20.842], [3.99, 3.502, 18.365], [6.695, 6.72, 19.022], [6.417, 5.03, 16.949], [8.996, 1.852, 17.703], [2.766, 3.607, 15.104], [2.264, 7.684, 14.662], [6.898, 8.513, 17.2], [9.698, 7.142, 17.624], [5.208, 1.551, 18.397], [1.571, -0.198, 21.131], [9.408, 1.552, 22.232], [10.703, 3.307, 22.601], [10.657, 1.559, 20.646], [1.314, 6.836, 19.064], [8.262, 6.802, 22.656], [1.572, 6.802, 21.128], [9.407, 8.552, 22.231], [3.012, 6.8, 22.654], [10.656, 8.561, 20.645], [10.655, 5.061, 20.645], [5.232, 8.54, 18.426], [1.441, 4.935, 16.9], [6.553, -0.084, 18.974], [2.035, 5.542, 14.947], [2.684, 5.05, 20.842], [2.828, -0.174, 16.675], [6.821, 6.802, 21.13], [2.904, -0.049, 14.702], [6.821, -0.199, 21.13], [9.448, -0.46, 18.538], [7.934, 5.051, 20.844], [10.703, 6.807, 22.601], [4.198, 6.832, 18.477], [4.157, 1.551, 22.232], [5.406, 1.558, 20.648], [5.452, 3.306, 22.603], [5.453, -0.197, 22.602], [5.405, 5.06, 20.647], [10.452, 8.808, 14.656], [7.419, 7.927, 9.601], [1.178, 9.102, 16.73], [3.881, 1.722, 13.826], [5.897, 5.704, 13.734], [1.374, 1.444, 16.95], [3.394, 8.882, 11.988], [4.152, 8.657, 16.409], [8.148, 3.934, 10.991], [8.86, 3.916, 15.703]]}, "run_times": ["melt and quench of 2 cells with the learned potential PET-MAD, 64 runs (154 atoms): 1,943 to 4,357 s each on 4 vCPUs (AMD EPYC, Intel Xeon).", "r²SCAN relaxation, 128 runs (154 atoms): 103 to 865 s each on 16 vCPUs (AMD EPYC, Intel Xeon).", "HSE06 single point, 4 runs (154 atoms): 361 to 417 s each on 16 vCPUs (AMD EPYC)."]}